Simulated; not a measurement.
{"material": "amorphous Si₅₈Ca₄₂ oxynitride with 18% N", "nominal_atomic_percent": {"Ca": 17.15, "N": 10.65, "O": 48.52, "Si": 23.68}, "how_its_cells_were_made": "The learned potential PET-MAD-S 1.6 cooled 6 melts of about 100 atoms (starting temperature 3700 to 4200 K) at 82 to 93 K/ps, with its pressure corrected to DFT's, to 45% of their starting temperature, and then to 300 K in a few ps. VASP, in r²SCAN+rVV10 without spin, then relaxed each glass's atoms and volume at 0 K. Springs kept the hot anions from pairing. So fast a quench leaves more disorder than a real glass has, and the composition may really crystallise or unmix.", "cell": "Number 6 of 6. One cell's values scatter about the glass's.", "atoms_in_the_cell": {"Ca": 18, "N": 12, "O": 50, "Si": 25}, "structure": {"method": "A learned potential's quench, last relaxed in r²SCAN+rVV10 by our DFT code.", "cubic_cell_side_angstrom": 11.179, "positions_angstrom": {"Ca": [[1.17, 1.84, 0.23], [0.27, 1.32, 8.03], [5.75, 9.73, 2.61], [5.96, 3.63, 3.8], [10.14, 9.49, 5.51], [7.12, 3.81, 6.94], [7.75, 8.1, 11.05], [10.7, 4.93, 8.71], [4.58, 0.88, 0.16], [6.67, 4.38, 10.99], [1.17, 3.74, 3.03], [3.02, 4.02, 8.77], [3.25, 7.09, 3.14], [9.2, 5.76, 5.2], [8.06, 0.69, 7.77], [2.25, 10.22, 6.04], [5.14, 6.89, 8.29], [9.62, 5.19, 1.06]], "N": [[5.74, 7.33, 3.19], [7.5, 7.58, 8.55], [2.53, 10.81, 0.07], [5.44, 9.48, 10.75], [9.01, 0.6, 9.96], [4.72, 10.61, 5.59], [10.66, 0.5, 1.11], [0.23, 5.59, 6.22], [9.85, 1.57, 3.69], [2.4, 10.97, 8.31], [0.62, 6.88, 11.08], [3.64, 8.69, 1.55]], "O": [[8.85, 5.73, 10.08], [10.07, 9.27, 10.99], [10.0, 7.63, 1.77], [4.18, 5.09, 7.21], [2.43, 10.7, 2.91], [7.19, 10.11, 8.86], [7.97, 2.74, 8.81], [2.39, 5.42, 10.39], [2.65, 6.79, 5.84], [9.39, 9.6, 7.57], [6.28, 2.23, 0.52], [8.8, 5.33, 7.49], [0.78, 8.42, 6.27], [6.88, 5.72, 5.34], [1.38, 8.8, 9.66], [5.88, 2.11, 5.56], [3.53, 7.6, 10.04], [10.58, 2.83, 9.57], [9.71, 10.07, 3.18], [5.46, 4.83, 1.95], [0.29, 2.92, 5.2], [2.41, 4.22, 5.32], [2.47, 2.09, 2.14], [7.73, 8.93, 1.98], [6.51, 5.19, 8.88], [7.62, 6.09, 1.34], [8.09, 0.61, 1.85], [3.44, 1.47, 4.52], [8.34, 3.57, 5.0], [0.97, 9.04, 1.57], [4.48, 5.55, 4.59], [5.22, 7.82, 5.81], [1.19, 3.47, 7.63], [4.74, 0.61, 2.39], [3.84, 1.68, 7.07], [2.07, 5.66, 2.04], [4.98, 9.17, 7.93], [5.49, 7.02, 0.46], [9.09, 7.84, 4.24], [8.7, 2.94, 0.25], [9.72, 1.43, 6.52], [0.47, 0.2, 5.43], [7.79, 3.03, 2.57], [10.05, 4.33, 3.16], [3.23, 2.05, 9.67], [0.55, 4.13, 0.71], [5.07, 0.39, 9.0], [0.35, 11.17, 9.85], [7.14, 9.46, 6.42], [1.55, 6.64, 8.29]], "Si": [[9.04, 8.56, 2.81], [10.65, 1.45, 5.21], [0.96, 4.07, 6.15], [10.19, 10.97, 10.83], [5.61, 10.03, 9.21], [6.1, 6.31, 1.87], [7.97, 5.98, 8.72], [1.88, 7.22, 9.84], [5.51, 9.37, 6.34], [1.8, 10.36, 9.79], [9.06, 3.13, 3.65], [3.46, 5.36, 5.83], [4.42, 8.26, 0.13], [7.95, 9.01, 7.85], [9.67, 0.37, 2.42], [7.68, 2.05, 1.24], [3.58, 0.95, 8.5], [3.27, 0.96, 2.97], [9.08, 2.27, 9.91], [4.6, 1.14, 5.67], [2.4, 9.86, 1.46], [11.07, 8.25, 0.68], [1.45, 5.46, 0.57], [5.79, 6.69, 4.72], [1.18, 6.92, 6.65]]}}, "density": {"method": "The volume that VASP's r²SCAN+rVV10 gave after the learned potential's quench.", "known_error": "It was 4% from the measured density (root mean square) in 45 oxide glasses and dense films.", "g_per_cm3": 2.84}, "thermal_conductivity": {"method": "Calculated by the harmonic theory of Allen and Feldman, in r²SCAN+rVV10 without spin, by our plane-wave PAW DFT code. That relaxed the cell's atoms again at its volume, to 0.003 eV/Å, and found its force constants by perturbation theory, at 500 eV and Γ. They were interpolated to 4×4×4 wavevectors, with the long-ranged forces of the Born charges. A mode's diffusivity sums its couplings to the others by the heat flux, and we gave that sum's delta function a Gaussian's standard deviation of 1.3 meV, which is four spacings of the lower half of the modes. The modes have Bose–Einstein statistics, and the structure is frozen at every temperature. Anharmonicity, the long free paths of sound waves, any electrons' heat and a film's interfaces are left out.", "known_error": "It usually reads low, and it failed its check on films. For about 55 bulk oxide glasses at room temperature, it gave a median 0.8 of the measured value, and 0.65 to 1.1 for eight in ten. About a quarter of those were measured as diffusivities, which we multiplied by our own heat capacities. For 19 oxide and nitride films the median was 0.8 too, but that range was 0.5 to 1.6, and it predicted the changes between one laboratory's films no better than assuming none. In–Zn and In–Ga–Zn oxides read 0.45 to 0.75, and no oxide of Hf or Zr could be checked. Other temperatures are nearly unchecked, and the cold values can be much lower still, as Si₃N₄'s was at 100 K.", "at_300_k_w_per_m_k": 0.871, "along_x_y_and_z_at_300_k_w_per_m_k": [0.761, 0.91, 0.941], "by_temperature_w_per_m_k": {"100 K": 0.468, "150 K": 0.636, "200 K": 0.744, "250 K": 0.818, "300 K": 0.871, "400 K": 0.941, "500 K": 0.983, "600 K": 1.01}}, "dielectric_response": {"method": "Perturbation theory in r²SCAN+rVV10 by our DFT code, on a shifted 2×2×2 mesh, with the ions' part from the harmonic modes at Γ. One soft mode can dominate that part in a cell.", "known_error": "These weren't themselves checked against measurements. In 356 oxide cells both constants were a median 2% above those of a method in VASP, whose static constant erred by about 25% against measured oxides. That one was 1.6 to 1.8 times too high for five of nine films with much La or Zr, and only 0.4 to 0.6 of the four highest measured constants, those of Nb₂O₅, SrTa₂O₆, LaLuO₃ and a bismuth borate.", "electronic_dielectric_constant": 2.91, "static_dielectric_constant": 10.9, "mean_born_charges_e": {"Ca": 2.38, "N": -2.13, "O": -1.86, "Si": 3.04}}, "run_times": ["r²SCAN+rVV10 relaxation, perturbation theory with a field and Allen–Feldman sums in our DFT code (105 atoms): 486 s on 16 vCPUs (AMD EPYC)."]}